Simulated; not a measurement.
{"formula": "HfPt5Au2", "space_group": "I4/mmm", "property": "Bader charges", "method": {"name": "r²SCAN, with Bader's analysis of the density", "program": "our DFT code", "known_error": "In our tests on over 100 crystals, our DFT code's and VASP's mean charges of an element differed by 0.01 e in the median, and by about 0.3 e at most, in perchlorates, where our DFT code's match a calculation with all the electrons."}, "notes": ["Sites are numbered by element in the order of the structure's list, and are given only where an element's atoms differ by 0.05 e or more.", "A Bader charge is not an oxidation state: in a salt it's usually smaller, and in an alloy it also counts how the atoms share the space.", "Our own script averages the atoms' charges, and gives any maximum of the density on a bond between two like atoms of a non-metal or metalloid to those atoms.", "Electrons between the atoms, as in an electride, count as an atom's unless the density has a maximum there.", "The values leave out spin–orbit coupling."], "structure": {"cell": {"a": 4.056, "c": 15.85}, "sites": [["Hf", "2a", 0, 0, 0], ["Pt", "2b", 0, 0, 0.5], ["Pt", "8g", 0, 0.5, 0.1209], ["Au", "4e", 0, 0, 0.2534]], "relaxed_in": "r²SCAN", "starting_structure": "a calculated one from the Alexandria database"}, "values": {"mean_charges_e": {"Hf": 2.02, "Pt": -0.4, "Au": -0.01}, "charges_of_unlike_sites_e": {"Pt1": -0.48, "Pt2": -0.38}, "mean_basin_volumes_Å3": {"Hf": 11.2, "Pt": 17.1, "Au": 16.7}}, "ground_state": {"method": "r²SCAN", "program": "our DFT code", "energy_above_hull_meV_per_atom": 37, "magnetic_order": "none"}, "run_times": {"this_property": ["Our DFT code, r²SCAN single point with Bader charges (8 atoms, 800 k-points): 28 s on 4 vCPUs (AMD EPYC)."]}}